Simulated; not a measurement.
{"formula": "Sr2CaMgSe4", "space_group": "P2/m", "property": "Seebeck coefficient against doping and temperature", "of": {"carriers": "electrons"}, "method": {"name": "Boltzmann equation at a constant relaxation time, on HSE06's bands with spin–orbit coupling, as our own script fitted them to its levels and r²SCAN's", "program": "The DFT code and BoltzTraP2 26.3.1", "known_error": "In our only tests with gaps over 1 eV in r²SCAN, on three oxides and TiCoSb, whose gaps reach 2.2 eV, it fell short of all 14 measured coefficients, typically by a third."}, "notes": ["BoltzTraP2 interpolated the bands from 284 k-points that symmetry leaves distinct, and misses further points near the edges by about 1 meV.", "Each mass is that of one parabolic band with as many electrons and the same conductivity or Seebeck coefficient.", "The values without an axis are for grains of all orientations side by side. In so low a symmetry the axes are the conductivity's principal ones, which are found anew at each doping and temperature.", "While one sign of carrier conducts, the coefficient depends on how the relaxation time changes with energy, and not on its length. The second set of values has scattering in proportion to the density of states, which in doped crystals missed measurements by more, nearly always falling short, and sometimes had the wrong sign.", "Doping only moves the Fermi level in the static crystal's bands, which is crude at 10²¹ per cm³. Phonon drag and polarons are left out, and whether the crystal can be so doped or so heated isn't calculated.", "The remaining notes are on the crystal's structure and ground state.", "The gap in r²SCAN+rVV10 is typically 20 to 30% too narrow, by our tests."], "structure": {"cell": {"a": 7.32, "b": 4.219, "c": 7.316, "beta": 109.53}, "sites": [["Sr", "1a", 0, 0, 0], ["Sr", "1f", 0, 0.5, 0.5], ["Ca", "1e", 0.5, 0.5, 0], ["Mg", "1g", 0.5, 0, 0.5], ["Se", "2m", 0.2692, 0, 0.7489], ["Se", "2n", 0.2759, 0.5, 0.2671]], "relaxed_in": "r²SCAN+rVV10", "starting_structure": "a calculated one from the Alexandria database"}, "values": {"net_doping_per_cm3": [1e+18, 1e+19, 1e+20, 1e+21], "seebeck_coefficient_microvolt_per_K": {"300 K": [-455, -265, -114, -33], "600 K": [-570, -374, -193, -65], "900 K": [-634, -436, -246, -93]}, "seebeck_coefficient_with_scattering_by_density_of_states_microvolt_per_K": {"300 K": [-369, -188, -66, -18], "600 K": [-488, -295, -131, -37], "900 K": [-557, -361, -181, -56]}, "seebeck_coefficient_by_axis_microvolt_per_K": {"best conducting": {"300 K": [-446, -259, -114, -33], "600 K": [-570, -374, -193, -65], "900 K": [-634, -436, -246, -94]}, "second": {"300 K": [-462, -269, -115, -34], "600 K": [-568, -372, -193, -66], "900 K": [-632, -435, -245, -95]}, "third": {"300 K": [-459, -268, -115, -32], "600 K": [-572, -375, -194, -63], "900 K": [-636, -438, -248, -91]}}, "conductivity_over_relaxation_time_1e18_per_ohm_m_s": {"300 K": [0.067, 0.67, 6.5, 63], "600 K": [0.066, 0.65, 6.5, 63], "900 K": [0.065, 0.65, 6.4, 62]}, "conductivity_over_relaxation_time_by_axis_1e18_per_ohm_m_s": {"best conducting": {"300 K": [0.071, 0.7, 6.7, 65], "600 K": [0.067, 0.67, 6.7, 64], "900 K": [0.066, 0.66, 6.6, 63]}, "second": {"300 K": [0.067, 0.67, 6.5, 63], "600 K": [0.066, 0.66, 6.4, 62], "900 K": [0.064, 0.64, 6.4, 62]}, "third": {"300 K": [0.064, 0.64, 6.4, 62], "600 K": [0.064, 0.64, 6.3, 61], "900 K": [0.063, 0.63, 6.3, 60]}}, "fermi_level_above_the_conduction_band_bottom_eV": {"300 K": [-0.06, 0.0, 0.1, 0.38], "600 K": [-0.19, -0.07, 0.07, 0.37], "900 K": [-0.35, -0.17, 0.03, 0.36]}, "conductivity_mass_in_electron_masses": {"300 K": [0.42, 0.42, 0.43, 0.45], "600 K": [0.43, 0.43, 0.43, 0.45], "900 K": [0.44, 0.44, 0.44, 0.46]}, "seebeck_mass_in_electron_masses": {"300 K": [0.74, 0.77, 0.92, 1.1], "600 K": [0.9, 0.91, 0.98, 1.1], "900 K": [0.99, 0.99, 1.0, 1.1]}, "highest_power_factor_over_relaxation_time_1e10_W_per_m_K2_s": {"300 K": 8.9, "600 K": 30, "900 K": 56}, "doping_at_that_power_factor_per_cm3": {"300 K": 2e+20, "600 K": 4e+20, "900 K": 6e+20}, "seebeck_coefficient_at_that_power_factor_microvolt_per_K": {"300 K": -80, "600 K": -108, "900 K": -123}, "with_a_coefficient_of_at_least_100_microvolt_per_K": {"highest_power_factor_over_relaxation_time_1e10_W_per_m_K2_s": {"300 K": 8.8}, "doping_at_that_power_factor_per_cm3": {"300 K": 1e+20}, "seebeck_coefficient_at_that_power_factor_microvolt_per_K": {"300 K": -102}}, "gap_of_these_bands_eV": 2.91}, "ground_state": {"method": "r²SCAN+rVV10", "program": "dft", "energy_above_hull_meV_per_atom": 49, "magnetic_order": "none"}, "notes_on_the_results": {"notes": ["The bands are r²SCAN's, corrected by a fit to HSE06's own levels at 50 k-points. Near the edges the fit misses a point that is left out of it by about 2 meV, on average.", "The bands have a gap of 2.91 eV, against a gap of 2.50 eV in r²SCAN with spin–orbit coupling.", "Within 0.3 eV of their bottom, the conduction bands have minima at the zone-boundary point k = (0.5, 0.5, −0.5) (one valley), at Γ (one valley, 0.02 eV higher), at the zone-boundary point k = (0.5, 0.5, −0.5) (one valley, 0.09 eV higher) and at Γ (one valley, 0.19 eV higher). Here k is in the reciprocal axes of the conventional cell. Valleys with a barrier of under 15 meV between them count as one.", "The highest power factor is sought among the dopings of 10¹⁷ to 10²¹ per cm³ that give the coefficient the carriers' own sign, and leave the Fermi level within 0.5 eV of the gap. At 300 K its coefficient is under 100 μV/K in size, so the carriers' own conduction of heat would leave a poor thermoelectric."]}, "run_times": {"this_property": ["r²SCAN single point, 2 runs (8 atoms): 10 s (48 k-points) and 21 s (200 k-points) on 4 vCPUs (AMD EPYC).", "r²SCAN single point with band energies, 2 runs (8 atoms, 48 k-points): 12 s (bands at 10 k-points) and 26 s (bands at 114 k-points) on 4 vCPUs (AMD EPYC).", "r²SCAN+SOC single point with band energies, 4 runs (8 atoms, 48 k-points): from 10 s (bands at 10 k-points) to 43 s (bands at 113 k-points) on 16 vCPUs (Intel Xeon), summing to 1.9 min.", "Gaussian-process model of a hybrid's correction to the bands, 3 runs: 1 to 2 s each on 4 vCPUs (Intel Xeon), summing to 4 s.", "HSE06+SOC single point with band energies, 2 runs (8 atoms, 16 k-points, light settings): 2.0 min (bands at 18 k-points) and 2.1 min (bands at 22 k-points) on 16 vCPUs (Intel Xeon).", "BoltzTraP2, band interpolation and Boltzmann transport (8 atoms, 9 bands, 284 irreducible k-points): 6 s on 4 vCPUs (Intel Xeon).", "BoltzTraP2, band interpolation and search for valleys (8 atoms, 9 bands, 284 irreducible k-points): 3 s on 4 vCPUs (Intel Xeon).", "Together these used 1.7 vCPU-hours."]}}